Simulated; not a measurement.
{"formula": "Ca3MoO6", "space_group": "R-3", "property": "infrared spectrum", "method": {"name": "r²SCAN, from the harmonic vibrations at Γ and the Born charges", "program": "dft", "known_error": "In our tests of r²SCAN on 200 measured infrared and Raman lines of 41 crystals, half of the frequencies were within 1.6% and nine in ten within 7%, soft ones worst, but no intensity was compared with a measurement."}, "notes": ["By symmetry, the optical modes are 9Ag + 9Eg, seen in Raman spectra alone; and 10Au + 10Eu, seen in infrared spectra alone.", "The lines are at their harmonic, transverse frequencies. Stability away from Γ wasn't calculated. Only some are described one by one, mostly the strongest. Intensities are areas, averaged over directions and for a mole of the formula as it's written. A relative one has the largest as 100, and is null where symmetry forbids the line. Brackets give the direction of the field that is absorbed. Only the main shares of the kinetic energy are given. A line with no motion named may still stretch bonds.", "The remaining notes are on the crystal's structure and ground state.", "The gap in r²SCAN is typically 20 to 30% too narrow, by our tests."], "values": {"infrared_active_lines": 20, "strongest_line_cm-1": 374, "its_intensity_km_per_mol": 2881, "total_intensity_km_per_mol": 10935, "highest_polar_longitudinal_frequency_cm-1": 731, "lines": [{"frequency_cm-1": 112, "symmetry": "Eu (⊥ c)", "relative_intensity": 0, "raman_active": false, "kinetic_energy": "Ca 47%, Mo 31%, O 22%"}, {"frequency_cm-1": 230, "symmetry": "Eu (⊥ c)", "relative_intensity": 41, "raman_active": false, "kinetic_energy": "Ca 46%, O 44%"}, {"frequency_cm-1": 252, "symmetry": "Au (∥ c)", "relative_intensity": 27, "raman_active": false, "kinetic_energy": "Ca 54%, O 41%"}, {"frequency_cm-1": 298, "symmetry": "Eu (⊥ c)", "relative_intensity": 21, "raman_active": false, "kinetic_energy": "O 61%, Ca 35%"}, {"frequency_cm-1": 369, "symmetry": "Au (∥ c)", "relative_intensity": 15, "raman_active": false, "kinetic_energy": "O 65%, Mo 19%, Ca 16%", "motion": "bends MoO₆ groups"}, {"frequency_cm-1": 374, "symmetry": "Eu (⊥ c)", "relative_intensity": 100, "raman_active": false, "kinetic_energy": "O 52%, Mo 34%", "motion": "bends MoO₆ groups"}, {"frequency_cm-1": 502, "symmetry": "Au (∥ c)", "relative_intensity": 17, "raman_active": false, "kinetic_energy": "O 80%, Mo 16%", "motion": "stretches Mo–O antisymmetrically"}, {"frequency_cm-1": 534, "symmetry": "Eu (⊥ c)", "relative_intensity": 73, "raman_active": false, "kinetic_energy": "O 94%", "motion": "stretches Mo–O antisymmetrically"}, {"frequency_cm-1": 561, "symmetry": "Au (∥ c)", "relative_intensity": 31, "raman_active": false, "kinetic_energy": "O 96%", "motion": "stretches Mo–O antisymmetrically"}, {"frequency_cm-1": 778, "symmetry": "Ag", "relative_intensity": null, "raman_active": true, "kinetic_energy": "O 99%", "motion": "stretches Mo–O symmetrically"}], "all_absorbing_lines_cm-1": [112, 118, 153, 198, 230, 235, 252, 276, 298, 307, 317, 327, 369, 374, 432, 440, 502, 534, 561, 573], "their_relative_intensities": [0, 0, 5, 2, 41, 0, 27, 8, 21, 2, 1, 13, 15, 100, 4, 10, 17, 73, 31, 9]}, "structure": {"cell": {"a": 9.346, "c": 10.937}, "sites": [["Ca", "18f", 0.0423, 0.27, 0.2047], ["Mo", "3a", 0, 0, 0], ["Mo", "3b", 0, 0, 0.5], ["O", "18f", 0.0264, 0.1775, 0.8961], ["O", "18f", 0.0269, 0.185, 0.4037]], "relaxed_in": "r²SCAN", "starting_structure": "a calculated one from the Alexandria database"}, "ground_state": {"method": "r²SCAN", "program": "dft", "energy_above_hull_meV_per_atom": 0, "magnetic_order": "none"}, "notes_on_the_results": {"notes": ["The Born charges, as means over directions and each element's atoms, are 2.49 for Ca, 7.08 for Mo and −2.43 for O."]}, "run_times": {"this_property": ["r²SCAN DFPT Γ-point phonons, permittivity and Born charges with their ground state (20 atoms, 54 k-points): 6.0 min on 16 vCPUs (Intel Xeon)."]}}